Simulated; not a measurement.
{"formula": "BaLaCuSeS2", "space_group": "Cmcm", "property": "phonon spectrum", "method": {"name": "harmonic phonons by finite displacements in r²SCAN+rVV10", "program": "Our DFT code for the forces and phonopy 4.13 for the interpolation, with our own scripts for the force constants and sums", "known_error": "In our tests of r²SCAN, 11 of 136 crystals with a measured structure had an imaginary mode, and in 7 crystals whose lowest mode was at 20i to 73i cm⁻¹, VASP's lay within 9 cm⁻¹ of it."}, "notes": ["The force constants are from frozen waves at 6 distinct wavevectors, on a superlattice that is at least 8 Å across.", "The LO–TO splitting is from Born charges and ε∞ found by perturbation theory in our DFT code with r²SCAN.", "The optical frequencies at Γ are without the shift of the longitudinal modes.", "The zone's boundary is listed only where a wave doubles the cell.", "The dispersion's lines are in the reciprocal axes of the conventional cell, and run from Γ up to the wave that doubles the primitive cell. A point with * is interpolated, which is least sure for the lowest branches, and can make a real mode imaginary. At ζ = 0 the longitudinal modes have their shift for that direction. On a superlattice under 10 Å across, a low mode with * can be off by half or more, as one was in our test of HfVGe.", "A negative frequency is an imaginary one.", "Wavevectors q are in the reciprocal axes of the conventional cell. After ≡ comes the shortest equivalent one.", "The remaining notes are on the crystal's structure and ground state.", "r²SCAN+rVV10 puts Cu's and Ag's filled d levels too high, so such a compound's gap is typically 0.6 to 1.1 eV too narrow, and can close."], "caution": "Some of these results are doubtful; see the notes after them.", "values": {"has_imaginary_modes": true, "most_imaginary_frequency_cm-1": -30, "most_imaginary_at": "q = (1, 0, 0) ≡ (0, 1, 0)", "highest_frequency_cm-1": 283, "optical_frequencies_at_gamma_cm-1": [44, 57, 58, 63, 66, 79, 88, 90, 96, 96, 104, 109, 112, 117, 133, 134, 135, 156, 170, 179, 184, 192, 197, 202, 209, 212, 234, 236, 236, 248, 252, 258, 265], "highest_longitudinal_frequency_at_gamma_cm-1": 283, "frequencies_at_zone_boundary_cm-1": {"q = (1, 0, 0) ≡ (0, 1, 0)": [-30, 33, 52, 61, 65, 67, 69, 70, 72, 76, 79, 83, 94, 101, 103, 105, 117, 134, 136, 153, 168, 170, 177, 184, 194, 198, 202, 208, 212, 225, 242, 247, 248, 252, 266, 272], "q = (0, 0, 1/2)": [12, 12, 35, 35, 55, 55, 76, 76, 87, 87, 88, 88, 99, 99, 113, 113, 120, 120, 134, 134, 159, 159, 191, 191, 194, 194, 211, 211, 234, 234, 242, 242, 254, 254, 263, 263], "q = (1, 0, 1/2) ≡ (0, 1, 1/2)": [32, 32, 59, 59, 63, 63, 69, 69, 80, 80, 81, 81, 86, 86, 105, 105, 133, 133, 135, 135, 165, 165, 188, 188, 196, 196, 210, 210, 218, 218, 244, 244, 253, 253, 266, 266], "q = (1/2, 1/2, 0)": [53, 55, 60, 69, 72, 79, 88, 90, 90, 93, 95, 96, 97, 101, 116, 125, 131, 143, 150, 156, 162, 165, 173, 184, 203, 205, 211, 220, 222, 228, 238, 240, 241, 243, 251, 262], "q = (1/2, 1/2, 1/2)": [54, 54, 70, 70, 77, 77, 90, 90, 92, 92, 96, 96, 97, 97, 117, 117, 137, 137, 151, 151, 160, 160, 183, 183, 205, 205, 215, 215, 224, 224, 239, 239, 242, 242, 258, 258]}, "dispersion_cm-1": {"(ζ, 0, 0)": {"ζ = 0": [0, 0, 0, 44, 57, 58, 63, 66, 80, 88, 90, 96, 96, 104, 109, 112, 117, 133, 134, 144, 156, 170, 179, 184, 192, 202, 209, 212, 235, 236, 236, 248, 251, 258, 265, 272], "ζ = 1/2*": [53, 55, 60, 70, 74, 76, 87, 88, 89, 92, 95, 98, 98, 105, 108, 131, 135, 137, 150, 156, 163, 164, 173, 184, 203, 205, 211, 219, 224, 226, 238, 239, 242, 242, 252, 262], "ζ = 1": [-30, 33, 52, 61, 65, 67, 69, 70, 72, 76, 79, 83, 94, 101, 103, 105, 117, 134, 136, 153, 168, 170, 177, 184, 194, 198, 202, 208, 212, 225, 242, 247, 248, 252, 266, 272]}, "(0, ζ, 0)": {"ζ = 0": [0, 0, 0, 44, 57, 58, 63, 66, 79, 88, 90, 96, 100, 104, 109, 112, 130, 133, 134, 135, 156, 179, 180, 184, 192, 197, 202, 209, 212, 235, 236, 248, 251, 257, 258, 283], "ζ = 1/2*": [-18, 32, 36, 42, 60, 61, 63, 66, 77, 83, 86, 94, 95, 103, 105, 115, 119, 134, 136, 144, 161, 177, 178, 184, 193, 197, 202, 209, 212, 228, 243, 245, 251, 252, 262, 278], "ζ = 1": [-30, 33, 52, 61, 65, 67, 69, 70, 72, 76, 79, 83, 94, 101, 103, 105, 117, 134, 136, 153, 168, 170, 177, 184, 194, 198, 202, 208, 212, 225, 242, 247, 248, 252, 266, 272]}, "(0, 0, ζ)": {"ζ = 0": [0, 0, 0, 47, 57, 58, 63, 66, 79, 88, 90, 96, 103, 104, 109, 114, 117, 133, 134, 135, 156, 170, 179, 192, 194, 197, 209, 212, 235, 235, 236, 248, 251, 258, 260, 265], "ζ = 1/4*": [-9, 18, 25, 42, 49, 59, 71, 72, 78, 88, 89, 96, 100, 101, 110, 115, 116, 128, 134, 135, 156, 164, 185, 193, 193, 196, 210, 212, 234, 235, 237, 247, 252, 256, 262, 265], "ζ = 7/24*": [-9, 21, 25, 43, 47, 59, 72, 74, 78, 88, 89, 97, 99, 101, 110, 115, 116, 127, 134, 135, 157, 163, 187, 193, 193, 196, 210, 212, 234, 235, 238, 246, 252, 256, 262, 264], "ζ = 1/2": [12, 12, 35, 35, 55, 55, 76, 76, 87, 87, 88, 88, 99, 99, 113, 113, 120, 120, 134, 134, 159, 159, 191, 191, 194, 194, 211, 211, 234, 234, 242, 242, 254, 254, 263, 263]}}, "density_of_states": {"bin_width_cm-1": 20, "percent_of_modes": [0, 2, 7, 10, 17, 9, 6, 8, 4, 5, 11, 9, 11, 2], "percent_imaginary": 0.2}, "mean_frequency_cm-1": null, "zero_point_energy_meV_per_atom": null, "vibrational_entropy_J_per_K_mol_atoms": null, "isochoric_heat_capacity_J_per_K_mol_atoms": null}, "structure": {"cell": {"a": 4.173, "b": 13.638, "c": 11.053}, "sites": [["Ba", "4c", 0, 0.2444, 0.25], ["La", "4a", 0, 0, 0], ["Cu", "4c", 0, 0.5321, 0.25], ["Se", "4c", 0, 0.9252, 0.25], ["S", "8f", 0, 0.3683, 0.5791]], "relaxed_in": "r²SCAN+rVV10", "starting_structure": "a calculated one from the Open Quantum Materials Database"}, "ground_state": {"method": "r²SCAN+rVV10", "program": "our DFT code", "energy_above_hull_meV_per_atom": 27, "magnetic_order": "none"}, "notes_on_the_results": {"notes": ["There are imaginary modes at 1 of the 6 wavevectors that were calculated. The lowest calculated mode is 30i cm⁻¹ at the zone-boundary point q = (1, 0, 0) ≡ (0, 1, 0). It has 50% of its kinetic energy on Ba, 24% on La and 16% on S, and moves the atoms mostly along c. Ba moves furthest. So the crystal would distort at 0 K, unless zero-point motion prevents it. Heat can make such a structure stable, which harmonic phonons can't show.", "The sums over the modes don't count as values, since they need every mode to be real. With every imaginary mode, which is 0.2% of all, taken as a real one of the same size, the sums over the zone give a mean frequency of 147 cm⁻¹, a zero-point energy of 27.4 meV per atom, and at 298 K an entropy of 37.5 and a heat capacity of 23.7 J/(K·mol of atoms)."]}, "run_times": {"this_property": ["Our DFT code, r²SCAN+rVV10 single point (12 atoms, 96 k-points): 31 s on 4 vCPUs (AMD EPYC).", "Our DFT code, r²SCAN+rVV10 single point, 55 runs: from 11 s (12 atoms, 96 k-points) to 45 s (24 atoms, 48 k-points) on 16 vCPUs, summing to 23 min.", "Our DFT code, r²SCAN DFPT permittivity and Born charges with their ground state (12 atoms, 81 k-points, further k-points of its own for the field's response): 33 s on 16 vCPUs (AMD EPYC).", "phonopy, phonon spectrum and thermal properties from given force constants (12 atoms): 3 s on 4 vCPUs (AMD EPYC).", "phonopy, phonon density of states from given force constants (12 atoms): 2 s on 4 vCPUs (AMD EPYC).", "phonopy, phonon dispersion from given force constants (12 atoms): 2 s on 4 vCPUs (AMD EPYC).", "Together these used 6.3 vCPU-hours."]}}